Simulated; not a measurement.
{"formula": "Mn4Ge2CN", "space_group": "P-3m1", "property": "relaxed structure and formation energy", "method": {"name": "r²SCAN", "program": "dft", "known_error": "On magnetic metals in our tests, it missed measured formation enthalpies by 0.08 eV per atom and volumes by 2% on average. Its competing phases and elements may have used any of our builds. Put on one zero, their energies agreed within 0.13 meV per atom in nine of ten, but about one magnetic run in fifty ended in another state."}, "notes": ["A learned potential took the relaxation's first steps, and DFT finished it. No distortion of lower symmetry was looked for, except any that an order of spins or orbitals brings, so the crystal may be unstable against one.", "The hull is built from a list of measured and predicted phases of these elements, in the same method. Most of those were relaxed by a learned potential and then loosely by DFT, which in a few left the potential's cell as it was.", "In our tests the cohesive energies of 22 transition metals missed by 0.4 eV per atom on average, and a compound carries its elements' errors in proportion.", "The states at the Fermi level are averaged over about 0.1 eV.", "A label such as Mn1 counts that element's sites, in the structure's order.", "Our list of phases has no other structure of this formula, so none was compared.", "r²SCAN can give a metal moments that are too large, or that the real one lacks, and can choose the wrong order.", "r²SCAN's large moments on Mn made several metals' volumes over 5% too large in our tests."], "structure": {"cell": {"a": 2.998, "c": 12.418}, "sites": [["Mn", "2d", "1/3", "2/3", 0.087], ["Mn", "2d", "1/3", "2/3", 0.4088], ["Ge", "2d", "1/3", "2/3", 0.7542], ["C", "1a", 0, 0, 0], ["N", "1b", 0, 0, 0.5]], "relaxed_in": "r²SCAN", "before_relaxation": {"source": "a calculated one from the Open Quantum Materials Database", "space_group": "P-3m1", "cell": {"a": 2.926, "c": 11.893}, "sites": [["Mn", "2d", "1/3", "2/3", 0.087], ["Mn", "2d", "1/3", "2/3", 0.4126], ["Ge", "2d", "1/3", "2/3", 0.7498], ["C", "1a", 0, 0, 0], ["N", "1b", 0, 0, 0.5]]}}, "values": {"formation_energy_eV_per_atom": -0.186, "energy_above_hull_meV_per_atom": 103, "cohesive_energy_eV_per_atom": 4.32, "band_gap_eV": 0.0, "states_at_fermi_level_per_eV_per_atom": 0.39, "unenhanced_sommerfeld_coefficient_mJ_per_K2_per_mol_of_atoms": 0.91, "density_g_per_cm3": 6.72, "volume_Å3_per_atom": 12.08, "magnetic_order": "antiferromagnetic", "kind_of_order_is_decided_in_this_method": true, "net_moment_μB_per_formula_unit": 0.0, "dimensions_of_bonding": 3, "is_polar": false, "nearest_neighbours_Å": {"Mn–C": 2.04, "Mn–N": 2.07, "Mn–Ge": 2.62}, "neighbours": {"Mn1": "3 C at 2.04 Å, 3 Ge at 2.62 Å and 9 Mn (3 at 2.77 and 6 at 3.00 Å)", "Mn2": "3 N at 2.07 Å, 3 Ge at 2.66 Å and 9 Mn (3 at 2.85 and 6 at 3.00 Å)", "Ge": "6 Mn (3 at 2.62 and 3 at 2.66 Å) and 6 Ge at 3.00 Å [anticuboctahedron]", "C": "6 Mn at 2.04 Å [CMn₆ octahedron, angles 85 to 95°]", "N": "6 Mn at 2.07 Å [NMn₆ octahedron]"}, "lowest_mixture_of_other_formulas": [{"formula": "Mn3GeN", "space_group": "Cmcm", "share_of_atoms": 0.625, "formation_energy_eV_per_atom": -0.401, "structure_is_by_analogy": true}, {"formula": "Mn5Ge3", "space_group": "P6_3/mcm", "share_of_atoms": 0.2, "formation_energy_eV_per_atom": -0.193, "structure_is_from": "the Materials Project"}, {"formula": "C", "share_of_atoms": 0.125}, {"formula": "Ge", "share_of_atoms": 0.05}], "energy_above_that_mixture_meV_per_atom": 103}, "notes_on_the_results": {"notes": ["Through its 3 C, Mn1 shares edges with 3 Mn, and corners with 9 Mn (Mn–C–Mn 95 to 180°). Through its 3 N, Mn2 shares edges with 3 Mn, and corners with 9 Mn (Mn–N–Mn 93 to 180°). That count leaves out Ge.", "The formation energy is relative to antiferromagnetic δ-Mn (lower in r²SCAN than its usual form), diamond Ge, graphite and N₂ molecules.", "In its magnetic order, a distortion strains the crystal by up to 0.4% and shifts atoms by up to 0.08 Å, which is averaged out in the structure that is given. Before that averaging, Mn2 has 3 N (1 at 2.01 and 2 at 2.10 Å)."]}, "run_times": {"relaxation_and_ground_state": ["The learned potential PET-OMat, first guess at the structure, which DFT may not use (8 atoms): 8 s on 4 vCPUs (AMD EPYC).", "r²SCAN single point, 26 runs (spin-polarised): from 7 s (8 atoms, 128 k-points) to 23 s (16 atoms, 225 k-points, light settings) on 4 vCPUs, summing to 7.0 min.", "r²SCAN single point, 18 runs (spin-polarised): from 6 s (16 atoms, 225 k-points, light settings) to 22 s (16 atoms, 288 k-points, light settings) on 16 vCPUs, summing to 3.4 min.", "r²SCAN relaxation, 8 runs (spin-polarised): from 12 s (8 atoms, 676 k-points, 9 steps) to 39 s (16 atoms, 240 k-points, 7 steps) on 16 vCPUs (AMD EPYC), summing to 3.4 min.", "r²SCAN single point with band energies (16 atoms, 432 k-points, bands at 329 k-points, spin-polarised): 41 s on 16 vCPUs (AMD EPYC).", "Together these used 2.5 vCPU-hours."]}}